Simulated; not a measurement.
{"formula": "LiNpO2(PO4)", "space_group": "P-1", "property": "magnetic ground state among collinear orders", "method": {"name": "r²SCAN", "program": "dft", "known_error": "On compounds of Ce, Yb and the actinides in our tests, it told rightly whether a magnet has a net moment or is an antiferromagnet in 29 of 41, and gave moments to 30 of 43 that have no magnetic order."}, "notes": ["The moments are spins alone, and a site's is that within a sphere whose radius is about 0.4 of its atom's shortest bond.", "A label such as Np1 counts that element's sites, in the structure's order.", "The values with spin–orbit coupling rest on a further run, with no atom moved and the spins started along c. All the others leave it out. A small change in an actinide's spin doesn't show that the coupling matters little.", "A partly filled 5f shell has several states in r²SCAN, and a calculation can end in one that is up to 0.1 eV per atom above the lowest, with another gap and another ranking of the magnetic orders.", "The moments on neptunium are the spins alone, without the orbital moment, which opposes the spin and is usually as large or larger. The real moments on neptunium, and their order, may be quite different, or they may vanish.", "r²SCAN puts the filled 5f levels of neptunium too high and the empty ones too low, so the real gap may be much wider than r²SCAN's, as it was by 1.5 to 2 eV in our tests of three dioxides.", "With spin–orbit coupling a gap in r²SCAN is usually too narrow, so it needn't be nearer the real one than the gap without."], "caution": "Some of these results are doubtful; see the notes after them.", "values": {"magnetic_order": "ferromagnetic", "kind_of_order_is_decided_in_this_method": false, "net_moment_μB_per_formula_unit": 1.0, "magnetisation_T": 0.097, "site_moments_μB": {"Np1": 0.79, "Np2": 0.79, "O1": -0.04, "O3": -0.03}, "with_spin_orbit": {"sizes_of_spin_moments_μB": {"Np": 0.73}, "net_spin_moment_μB_per_formula_unit": 0.93}, "without_it_on_the_same_k_points": {"sizes_of_spin_moments_μB": {"Np": 0.79}, "net_spin_moment_μB_per_formula_unit": 1.0}, "list_of_orders": [{"order": "spins opposed in none of the Np1–Np1 pairs at 4.95 Å, all at 5.17 Å and all of the Np1–Np2 pairs at 5.52 Å", "energy_meV_per_magnetic_atom": -0.1}, {"order": "spins opposed in none of the Np1–Np1 pairs at 4.95 Å, none at 5.17 Å and half of the Np1–Np2 pairs at 5.52 Å", "energy_meV_per_magnetic_atom": 0.0}, {"order": "parallel spins", "energy_meV_per_magnetic_atom": 0}, {"order": "spins opposed in all of the Np1–Np1 pairs at 4.95 Å, none at 5.17 Å and none of the Np1–Np2 pairs at 5.52 Å", "energy_meV_per_magnetic_atom": 0.0}]}, "structure": {"cell": {"a": 4.954, "b": 5.17, "c": 9.788, "alpha": 89.75, "beta": 82.23, "gamma": 75.64}, "sites": [["Li", "2i", 0.0631, 0.5515, 0.225], ["Np", "1a", 0, 0, 0], ["Np", "1h", 0.5, 0.5, 0.5], ["P", "2i", 0.4216, 0.9818, 0.2581], ["O", "2i", 0.1715, 0.5211, 0.6022], ["O", "2i", 0.2172, 0.1486, 0.1655], ["O", "2i", 0.2171, 0.6761, 0.0145], ["O", "2i", 0.2857, 0.1307, 0.8267], ["O", "2i", 0.3057, 0.7492, 0.3194], ["O", "2i", 0.4474, 0.1638, 0.3753]], "relaxed_in": "r²SCAN", "starting_structure": "a guess, made by putting other elements into another crystal's structure, and relaxing or resizing it with learned potentials"}, "ground_state": {"method": "r²SCAN", "program": "dft", "energy_above_hull_meV_per_atom": 0}, "notes_on_the_results": {"notes": ["By their coarse meshes of k-points, the list's energies can be several meV off.", "The lowest orders that were compared lie within 1 meV per magnetic atom of each other, so in this method the crystal would order only below about 10 K, if at all, unless other pairs of spins couple more strongly.", "The magnetic order is undecided, since the lowest states are too close to rank with confidence. One of them has opposed spins and no net moment, and the values are for another.", "This is the lowest state found from 13 collinear starts. The list's distances and energies, per Np, are from rougher runs with fewer k-points, on the structure relaxed from parallel spins. With the full k-points, and relaxed only where that promised a gain, the best other state lies within 0.1 meV per Np of it. The gap depends on the order: in r²SCAN and on the same k-points, another state, with opposed spins and no net moment, has a gap that is 0.09 eV wider. The list leaves out further states, from 0.0 up."]}}